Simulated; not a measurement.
{"formula": "Mg6CoO8", "space_group": "Fm-3m", "property": "lattice thermal conductivity", "of": {"temperature_K": 600}, "method": {"name": "the phonons' Boltzmann equation with three-phonon, four-phonon and isotope scattering but none by spins, and wave-like tunnelling between branches, on forces from r²SCAN+U", "program": "The DFT code, phono3py 4.13 and FourPhonon 1.3, with our own scripts for the force constants", "known_error": "Our test against measurement left out runs that failed such a check."}, "notes": ["The crystal is taken as perfectly ordered, and any mixing of its elements on one kind of site, as in a solid solution, would usually lower the conductivity, and greatly if their masses differ widely.", "An element's sites are numbered in the order in which the structure lists them.", "Wavevectors q are in the reciprocal axes of the conventional cell.", "The remaining notes are on the crystal's structure and ground state.", "In our tests on oxides, the gap in r²SCAN with a U missed measured ones by 0.5 eV on average, and was about as often too wide as too narrow.", "r²SCAN+U can choose the wrong magnetic order, or give one to a crystal that really has none."], "caution": "Some of these results are doubtful; see the notes after them.", "values": {"conductivity_W_per_m_K": null}, "structure": {"cell": {"a": 8.338}, "sites": [["Mg", "24d", 0, 0.25, 0.25], ["Co", "4a", 0, 0, 0], ["O", "8c", 0.25, 0.25, 0.25], ["O", "24e", 0.2278, 0, 0]], "relaxed_in": "r²SCAN+U (U = 2.3 eV on Co)", "starting_structure": "a calculated one from the Alexandria database"}, "ground_state": {"method": "r²SCAN+U", "program": "dft", "energy_above_hull_meV_per_atom": 0, "magnetic_order": "antiferromagnetic"}, "notes_on_the_results": {"notes": ["Those differ slightly, which adds to the error of any difference between the runs, and can by itself fail a check.", "The conductivity isn't settled, since the fitted force constants miss the cubic forces by 30.8%, where the limit is 25%. That is a failure of the fit, which in a magnet or a metal can come of the electrons changing their state as the atoms move.", "The solution itself came to 8.10 W/(m K), as a mean over directions. That and the figures below may be far off, and count as no values. The force constants were fitted to the forces in 20 randomly displaced supercells, with Born charges found by perturbation theory with PBEsol+U, on the crystal as relaxed in that, with a U of 3.32 eV on Co.", "The forces are those of the antiferromagnetic state that was calculated, at 0 K. Its spins or orbitals then have less symmetry than the crystal, so the fit averages the force constants over their domains, and misses the harmonic forces by 4.6%. Heat that the spins carry is left out, and so is their scattering of phonons. That scattering would lower the lattice's part, above all where the spins are disordered. In our test at 300 K, MnF₂, MnO and MnTe, and NiO and Fe₂O₃ with a U, came out at 0.7 to 1.4 times their measured conductivities, but Cr₂O₃ at 3.4 times.", "The heat capacity is 3.93 MJ/(m³ K). In displacements as large as classical thermal motion's, the cubic forces are 19% of the harmonic ones. The strongest bonds set that figure, which says little of a loosely held atom. Over all the modes, most of which carry little heat, the phonons' widths are on average 2.1% of their frequencies. Four-phonon collisions make 9% of the scattering of those that carry the heat.", "Half of the heat is carried by phonons below 126 cm⁻¹, and nine tenths below 419, in a spectrum that reaches 679. Half is carried by free paths of over 14 nm, in modes that hold 1.00% of the heat capacity. Half is carried by phonons that are faster than 5.1 km/s, and half by those that live longer than 2.6 ps. These medians follow whichever modes still carry the heat, so more scattering can raise them.", "By frequency, 37% of the heat is carried below 100 cm⁻¹, and from there, in steps of 50 cm⁻¹, the shares are 22, 14, 6, 3, 3, 4, 4 and 3%, with 4% above 500. By branch, counted from the lowest at each wavevector, the first 6 carry 18, 33, 25, 1, 1 and 1%, and the other 39 together 21%.", "These are the 8 modes with the largest shares of the heat on this mesh of 729 wavevectors, each with its number of equivalent wavevectors, its frequency, speed and lifetime, and their joint share: branch 3 at q = (1/9, 1/9, 1/9), ×8, 70 cm⁻¹, 8.9 km/s, 15 ps, 9.3%; branch 1 at q = (2/9, 0, 0), ×6, 50 cm⁻¹, 5.5 km/s, 31 ps, 5.2%; branch 2 at q = (2/9, 0, 0), ×6, 50 cm⁻¹, 5.5 km/s, 31 ps, 5.2%; branch 2 at q = (2/9, 2/9, 0), ×12, 71 cm⁻¹, 5.7 km/s, 17 ps, 5.1%; branch 2 at q = (4/9, 2/9, 0), ×24, 111 cm⁻¹, 5.3 km/s, 6.7 ps, 2.9%; branch 2 at q = (1/3, 1/9, 1/9), ×24, 80 cm⁻¹, 5.1 km/s, 5.8 ps, 2.6%; branch 3 at q = (2/9, 2/9, 0), ×12, 110 cm⁻¹, 8.2 km/s, 3.8 ps, 2.4%; branch 3 at q = (1/3, 1/9, 1/9), ×24, 126 cm⁻¹, 8.0 km/s, 2.1 ps, 2.3%. The modes nearest Γ also stand for the longer waves that the mesh misses, so their shares, and those of the lowest frequencies, depend on the mesh.", "It would be 10% higher without four-phonon scattering, 2% higher with one isotope of each element, and 1% higher by relaxation times. Tunnelling between modes gives 13% of it, or 1.0 W/(m K), which is left out of the shares of the heat above. Our own correction for the longest sound waves, which phono3py's mesh samples poorly, gives 11% of the conductivity. In grains of 100 nm, whose walls scatter every phonon, it is 6.34 W/(m K), or 78% as much. That includes 1.0 W/(m K) of tunnelling, which was calculated again with the walls' scattering added to the modes' widths. Of the heat in those grains, tunnelling aside, half is carried below 162 cm⁻¹ and nine tenths below 446, and the lowest three branches carry 68%. Tunnelling isn't calculated again for the mean values without four-phonon scattering and with one isotope of each element, but is held at 1.0 W/(m K).", "By the fitted force constants, the lowest optical mode at Γ is 228 cm⁻¹, with 95% of its kinetic energy on Mg; and the lowest mode of the waves that double the cell, at L, is 146 cm⁻¹, moving the atoms mostly across the wavevector, with 39% of its kinetic energy on Mg, 35% on O (28% on O2) and 27% on Co. A mode can be low because its atoms are heavy, so these shares needn't show which atom is held most loosely.", "A separate calculation of its harmonic spectrum, by frozen waves, found no imaginary mode at its own wavevectors."]}, "run_times": {"this_property": ["Drawing of randomly displaced supercells: 2 s on 4 vCPUs (AMD EPYC).", "r²SCAN+U single point, 21 runs (spin-polarised): from 71 s (90 atoms, 4 k-points) to 10 min (150 atoms, 6 k-points) on 16 vCPUs (AMD EPYC), summing to 71 min.", "r²SCAN+U single point, with its SCF unconverged, 3 runs (150 atoms, spin-polarised): from 20 min (3 k-points) to 34 min (6 k-points) on 16 vCPUs (AMD EPYC), summing to 87 min.", "r²SCAN+U single point, 3 runs (150 atoms, spin-polarised): from 42 min (3 k-points) to 63 min (6 k-points) on 32 vCPUs (Intel Xeon), summing to 2.5 h.", "PBEsol+U single point, 2 runs (30 atoms, 36 k-points, spin-polarised): 20 to 24 s each on 4 vCPUs (AMD EPYC).", "PBEsol+U search for the lowest filling of the orbitals (30 atoms, 8 k-points, spin-polarised, light settings): 1.9 min on 4 vCPUs (AMD EPYC).", "PBEsol+U relaxation, 2 runs (30 atoms, spin-polarised): 15 s (36 k-points, 6 steps) and 24 s (150 k-points, 2 steps) on 16 vCPUs (AMD EPYC).", "PBEsol+U single point with band energies, 2 runs (30 atoms, 150 k-points, spin-polarised): 18 s (bands at 21 k-points) and 36 s (bands at 98 k-points) on 16 vCPUs (AMD EPYC).", "PBEsol+U DFPT permittivity and Born charges with their ground state (30 atoms, 60 k-points, further k-points of its own for the field's response, spin-polarised): 2.2 min on 16 vCPUs (AMD EPYC).", "phono3py and FourPhonon, phonon Boltzmann transport with three-phonon scattering and randomly sampled four-phonon processes, after a fit of force constants to given forces (15 atoms, 729 three-phonon q-points): 1.9 min on 16 vCPUs (AMD EPYC).", "Together these used 123 vCPU-hours."]}}